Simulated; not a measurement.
{"material": "amorphous SiO₂/largely crystalline HfO₂ with an oxide layer of 75% Th and 25% Ge", "family": "dipole layers between amorphous silica and largely crystalline hafnia", "design": {"dopant": "Ge", "codopant": "Th", "share": 75}, "added_cations_1e14_per_cm2": {"Ge": 1.81, "Th": 5.44}, "method": "Learned potentials made this structure. NEP89 quenched the two films, and PET-MAD relaxed them, and then, with every mass set to 25 u, melted the middle of the stack at 5000 K, held it at 3200 K for 4.5 ps, cooled it to 1400 K in 9 ps and then to 100 K, and relaxed it. r²SCAN at 500 eV (PAW, Γ point, dipole correction) then relaxed it for up to 12 steps, towards 0.12 eV/Å. Atoms tagged 0 stayed where the potentials put them, and those tagged 2 moved as one body. The undoped stacks' and crystalline oxides' values were calculated beforehand in the DFT code, with the same PAW files. A threshold shift is the vacuum step of a blank, which is the same stack with a layer of HfO₂, less this stack's.", "check_against_measurements": "This method missed its check: for six elements, differences between mean shifts were 0.32 V off, where 0.25 was allowed and predicting no change gives 0.44. That supports a large change's direction, and not its size. The other quantities are unchecked. No measured shift was compared for Ge. No measured shift was compared for Th.", "limits": "There is no silicon channel, gate metal or fixed charge, and the layer was put at the interface by hand. The potentials have no explicit long-range electrostatics. PET-MAD's energies favour large dipoles more than r²SCAN's do, so it probably exaggerates differences between layers. The slab's free faces can set its gap. The melt's height is fixed by an assumed volume for each oxide, which the added thickness mostly repeats.", "note": "This is one small glass. Its step scatters from glass to glass by 0.6 to 1.2 V, depending on the layer, so only the mean of many is a prediction. A state's shares are as the DFT code divides it among the atoms, and another division would give other shares.", "zero_of_the_shifts": "The blank only adds HfO₂ to HfO₂, which should shift nothing, yet its vacuum step lies 0.26 ± 0.05 V from that of the stack with no layer, for an unknown cause. So the zero of these shifts is unsure by about that much, and those from the blank were mostly more negative than the measured ones.", "threshold_shift_of_all_cells_V": {"mean": -0.305, "standard_error": 0.062, "cells": 126, "mean_from_the_stack_with_no_layer": -0.036}, "r2SCAN": {"vacuum_step_hafnia_less_silica_eV": -2.578, "slab_gap_eV": 3.254, "highest_filled_state_shares": {"O": 0.95, "Si": 0.03, "Hf": 0.0, "Ge": 0.01, "Th": 0.01}, "lowest_empty_state_shares": {"O": 0.52, "Si": 0.0, "Hf": 0.47, "Ge": 0.0, "Th": 0.0}, "threshold_shift_V": 1.488, "largest_force_left_eV_per_angstrom": 0.119, "dopants": {"Ge": {"effective_coordination_number": 4.25, "oxygen_bond_angstrom": 1.789, "share_of_its_oxygens_on_Si": 0.22, "share_of_its_oxygens_on_Hf": 0.44}, "Th": {"effective_coordination_number": 5.76, "oxygen_bond_angstrom": 2.34, "share_of_its_oxygens_on_Si": 0.35, "share_of_its_oxygens_on_Hf": 0.54}}, "Si_O_Si_bridges": 42, "oxygens_on_one_Si": 12, "O_O_bonds": 0}, "structure_from_the_learned_potentials": {"cell_angstrom": [10.5, 10.5, 30.0], "elements": "O O O Si O O Si Si O O O O O O Si O O Si Si O O O Si O O Si Si Si Si O O O Si Si O O O O O O O O O Si O Si O O O O O O Si Si Si O Si O Si O Si O O Si O Si Si O O O O O O O Hf Hf O O O Hf O O O Hf O Hf Hf O O O O Hf O Hf O O Hf O Hf O Hf O O Hf O Hf O O O O O O Hf O O O O Hf Hf Hf O O O O O Hf O Hf O O O Hf Hf Hf O O Hf O Hf O O O O O Ge Th Th O Th O Th O O Th O O O O O O Ge Th O O O O O O", "tags": "010101000100110001111001111100000010100001110011001100111000000011110011212111122111122221111111211112222122122221112211222111121211211221221121111111111111111111111111", "positions_angstrom": [[1.491, 1.993, 8.946], [1.633, 4.09, 10.372], [9.067, 2.102, 5.44], [5.186, 1.285, 13.928], [9.126, 8.83, 7.598], [2.884, 6.526, 12.963], [10.117, 4.784, 8.322], [3.852, 3.66, 6.609], [1.049, 8.034, 7.665], [5.179, 8.584, 10.194], [8.272, 7.332, 5.598], [5.706, 0.946, 8.167], [7.686, 2.262, 9.775], [0.759, 10.062, 8.663], [5.2, 6.271, 7.224], [8.322, 10.027, 5.403], [3.523, 3.583, 8.169], [1.039, 0.652, 9.77], [0.832, 3.575, 11.755], [0.673, 4.696, 12.876], [6.099, 10.431, 13.936], [2.605, 4.09, 5.697], [10.39, 8.672, 8.6], [2.237, 0.357, 10.853], [7.892, 5.045, 13.909], [8.564, 3.443, 10.57], [9.092, 9.827, 10.732], [7.03, 5.365, 12.566], [1.323, 4.971, 6.071], [8.034, 4.657, 5.794], [4.728, 7.453, 6.218], [4.507, 6.543, 8.671], [7.152, 0.854, 8.918], [3.943, 8.838, 6.514], [2.73, 7.644, 10.426], [4.949, 4.838, 6.519], [9.459, 4.608, 9.777], [9.481, 3.463, 7.618], [6.614, 1.457, 5.721], [8.233, 0.871, 7.699], [0.058, 4.29, 5.332], [7.582, 10.201, 10.082], [3.689, 8.927, 12.528], [3.966, 7.93, 9.372], [1.112, 4.947, 7.7], [1.286, 8.006, 6.052], [10.108, 0.573, 10.574], [3.665, 2.488, 10.43], [4.82, 10.1, 6.087], [6.773, 6.34, 7.485], [9.848, 2.924, 11.477], [9.715, 8.465, 10.038], [9.26, 3.594, 6.001], [5.319, 1.043, 6.577], [2.583, 3.137, 9.406], [8.984, 9.411, 12.297], [3.046, 1.572, 11.608], [9.29, 6.03, 7.682], [9.034, 8.709, 5.973], [0.013, 8.662, 5.324], [8.076, 6.075, 6.601], [2.578, 8.879, 5.664], [1.52, 6.485, 5.574], [8.101, 0.973, 6.076], [0.58, 10.338, 13.779], [2.552, 7.893, 12.06], [10.325, 9.004, 13.272], [5.416, 5.154, 12.854], [3.565, 8.89, 8.093], [4.25, 2.17, 6.181], [4.277, 1.167, 12.558], [4.135, 1.108, 15.179], [6.863, 5.344, 23.97], [5.272, 1.8, 17.848], [4.151, 5.582, 24.07], [5.889, 6.294, 17.81], [9.682, 5.707, 16.1], [0.823, 10.225, 20.748], [9.879, 4.439, 19.778], [4.267, 1.679, 24.109], [8.175, 0.23, 24.112], [3.409, 9.422, 16.206], [7.639, 3.756, 20.926], [4.706, 8.934, 20.084], [0.061, 1.669, 16.311], [6.932, 7.272, 23.283], [1.369, 3.538, 22.5], [5.229, 7.294, 24.502], [10.448, 3.462, 24.089], [7.545, 5.166, 18.323], [7.89, 1.752, 19.027], [1.246, 0.006, 18.772], [0.632, 7.174, 20.832], [5.951, 1.908, 19.6], [8.301, 1.273, 21.708], [8.032, 10.124, 16.505], [9.525, 9.052, 23.905], [2.241, 4.477, 20.769], [4.139, 5.144, 20.161], [2.336, 1.451, 17.807], [9.801, 8.691, 20.538], [7.991, 8.03, 24.676], [8.278, 6.155, 22.138], [9.141, 5.081, 23.663], [5.658, 1.928, 22.676], [9.26, 2.504, 20.294], [2.681, 2.088, 23.027], [4.861, 5.369, 22.255], [9.753, 9.763, 18.831], [2.297, 4.994, 23.506], [2.946, 10.471, 24.269], [8.45, 8.985, 22.194], [6.353, 3.85, 22.521], [1.232, 4.383, 17.76], [3.321, 9.484, 21.916], [5.118, 3.399, 20.654], [10.224, 6.741, 24.149], [4.14, 8.908, 23.739], [7.957, 4.732, 15.828], [2.558, 7.926, 17.36], [4.598, 3.629, 24.584], [5.459, 10.489, 24.229], [7.986, 3.269, 23.568], [7.22, 7.432, 16.691], [8.613, 7.461, 19.565], [8.288, 5.578, 20.067], [5.724, 0.19, 20.623], [9.352, 1.774, 23.446], [9.735, 8.207, 14.536], [0.173, 0.324, 24.056], [5.426, 6.821, 19.921], [8.78, 1.27, 17.212], [6.795, 0.089, 22.603], [1.086, 5.686, 19.331], [1.018, 9.554, 16.999], [2.844, 7.322, 23.965], [1.654, 0.192, 22.536], [4.405, 7.252, 16.917], [1.26, 6.799, 22.758], [5.765, 8.743, 22.336], [0.203, 2.008, 21.809], [0.042, 5.074, 22.214], [0.802, 8.768, 22.872], [2.12, 3.038, 15.741], [1.177, 2.712, 17.308], [4.56, 3.289, 16.234], [5.962, 8.788, 12.219], [5.794, 2.696, 14.344], [1.97, 0.448, 15.32], [4.672, 4.643, 18.322], [1.239, 5.282, 14.906], [0.008, 1.908, 18.792], [1.865, 2.415, 12.384], [5.67, 9.195, 16.144], [0.607, 7.228, 18.178], [8.055, 2.829, 16.324], [7.125, 6.918, 12.093], [0.973, 8.2, 12.396], [6.023, 5.048, 16.139], [3.595, 5.099, 14.999], [4.407, 6.159, 13.864], [9.446, 8.063, 16.76], [5.642, 9.125, 18.415], [7.487, 4.278, 11.434], [1.683, 7.166, 15.75], [2.915, 9.304, 19.086], [5.325, 7.62, 14.257], [2.899, 6.489, 19.141]]}, "structure_after_r2SCAN": {"cell_angstrom": [10.5, 10.5, 30.0], "elements": "O O O Si O O Si Si O O O O O O Si O O Si Si O O O Si O O Si Si Si Si O O O Si Si O O O O O O O O O Si O Si O O O O O O Si Si Si O Si O Si O Si O O Si O Si Si O O O O O O O Hf Hf O O O Hf O O O Hf O Hf Hf O O O O Hf O Hf O O Hf O Hf O Hf O O Hf O Hf O O O O O O Hf O O O O Hf Hf Hf O O O O O Hf O Hf O O O Hf Hf Hf O O Hf O Hf O O O O O Ge Th Th O Th O Th O O Th O O O O O O Ge Th O O O O O O", "tags": "010101000100110001111001111100000010100001110011001100111000000011110011212111122111122221111111211112222122122221112211222111121211211221221121111111111111111111111111", "positions_angstrom": [[1.491, 1.993, 8.946], [1.592, 4.112, 10.326], [9.067, 2.102, 5.44], [5.125, 1.248, 13.934], [9.126, 8.83, 7.598], [2.826, 6.492, 12.897], [10.117, 4.784, 8.322], [3.852, 3.66, 6.609], [1.049, 8.034, 7.665], [5.152, 8.58, 10.179], [8.272, 7.332, 5.598], [5.706, 0.946, 8.167], [7.653, 2.25, 9.759], [0.759, 10.061, 8.663], [5.2, 6.271, 7.224], [8.322, 10.027, 5.403], [3.523, 3.583, 8.169], [0.996, 0.665, 9.761], [0.751, 3.623, 11.688], [0.538, 4.774, 12.768], [6.059, 10.417, 13.843], [2.605, 4.09, 5.697], [10.39, 8.672, 8.6], [2.155, 0.385, 10.888], [7.791, 4.952, 13.859], [8.525, 3.44, 10.535], [9.049, 9.816, 10.691], [6.962, 5.318, 12.512], [1.323, 4.971, 6.071], [8.034, 4.657, 5.794], [4.728, 7.453, 6.218], [4.507, 6.543, 8.671], [7.152, 0.854, 8.918], [3.943, 8.838, 6.514], [2.697, 7.624, 10.38], [4.949, 4.838, 6.519], [9.432, 4.614, 9.769], [9.481, 3.463, 7.618], [6.614, 1.457, 5.721], [8.233, 0.871, 7.699], [0.058, 4.29, 5.332], [7.547, 10.182, 10.049], [3.62, 8.91, 12.496], [3.946, 7.922, 9.353], [1.112, 4.947, 7.7], [1.286, 8.006, 6.052], [10.044, 0.571, 10.53], [3.621, 2.5, 10.465], [4.82, 10.1, 6.087], [6.773, 6.34, 7.485], [9.796, 2.906, 11.438], [9.695, 8.455, 10.025], [9.26, 3.594, 6.001], [5.319, 1.043, 6.577], [2.572, 3.148, 9.4], [8.919, 9.389, 12.247], [2.941, 1.612, 11.63], [9.29, 6.03, 7.682], [9.034, 8.709, 5.973], [0.013, 8.662, 5.324], [8.076, 6.075, 6.601], [2.578, 8.879, 5.664], [1.52, 6.485, 5.574], [8.101, 0.973, 6.076], [0.488, 10.275, 13.709], [2.504, 7.864, 12.008], [10.256, 8.939, 13.177], [5.337, 5.139, 12.763], [3.565, 8.89, 8.093], [4.25, 2.17, 6.181], [4.077, 1.171, 12.667], [4.186, 0.972, 15.26], [6.692, 5.25, 23.854], [5.197, 1.733, 17.827], [3.98, 5.487, 23.954], [5.785, 6.246, 17.708], [9.57, 5.617, 16.012], [0.686, 10.134, 20.631], [9.736, 4.341, 19.647], [4.097, 1.585, 23.994], [8.004, 0.136, 23.996], [3.302, 9.284, 16.071], [7.463, 3.634, 20.783], [4.582, 8.848, 19.974], [0.004, 1.536, 16.212], [6.762, 7.178, 23.168], [1.198, 3.443, 22.385], [5.059, 7.2, 24.387], [10.278, 3.368, 23.973], [7.434, 5.068, 18.2], [7.798, 1.634, 18.91], [1.141, -0.084, 18.659], [0.472, 7.077, 20.729], [5.881, 1.851, 19.551], [8.138, 1.181, 21.598], [7.926, 10.036, 16.376], [9.355, 8.958, 23.789], [2.074, 4.418, 20.678], [3.99, 5.064, 20.048], [2.264, 1.397, 17.804], [9.647, 8.596, 20.392], [7.821, 7.936, 24.561], [8.107, 6.06, 22.023], [8.97, 4.987, 23.548], [5.488, 1.834, 22.561], [9.144, 2.408, 20.157], [2.511, 1.994, 22.912], [4.691, 5.274, 22.139], [9.623, 9.693, 18.704], [2.126, 4.9, 23.391], [2.775, 10.376, 24.153], [8.28, 8.891, 22.079], [6.182, 3.756, 22.406], [1.133, 4.282, 17.64], [3.154, 9.389, 21.812], [4.951, 3.319, 20.572], [10.054, 6.647, 24.034], [3.97, 8.814, 23.623], [7.848, 4.63, 15.772], [2.441, 7.83, 17.258], [4.428, 3.535, 24.468], [5.288, 10.395, 24.114], [7.815, 3.174, 23.452], [7.112, 7.381, 16.606], [8.447, 7.362, 19.468], [8.144, 5.468, 19.955], [5.591, 0.107, 20.524], [9.182, 1.679, 23.331], [9.655, 8.097, 14.401], [0.003, 0.23, 23.941], [5.277, 6.727, 19.834], [8.712, 1.146, 17.108], [6.624, -0.006, 22.488], [0.938, 5.593, 19.202], [0.932, 9.49, 16.882], [2.674, 7.228, 23.849], [1.484, 0.098, 22.42], [4.286, 7.158, 16.841], [1.09, 6.705, 22.642], [5.595, 8.649, 22.22], [0.044, 1.906, 21.699], [-0.146, 4.971, 22.096], [0.632, 8.674, 22.757], [2.066, 2.91, 15.651], [1.094, 2.599, 17.204], [4.456, 3.24, 16.216], [5.927, 8.71, 12.187], [5.698, 2.679, 14.319], [1.942, 0.337, 15.196], [4.563, 4.557, 18.228], [1.139, 5.176, 14.823], [-0.097, 1.825, 18.682], [1.77, 2.489, 12.375], [5.576, 9.153, 16.05], [0.466, 7.175, 18.117], [7.999, 2.734, 16.262], [7.116, 6.868, 12.064], [0.916, 8.162, 12.308], [5.916, 4.991, 16.057], [3.492, 5.039, 14.933], [4.324, 6.098, 13.81], [9.365, 7.95, 16.605], [5.524, 9.031, 18.328], [7.415, 4.248, 11.374], [1.51, 7.073, 15.692], [2.794, 9.207, 18.979], [5.255, 7.556, 14.202], [2.754, 6.378, 19.008]]}, "run_times": ["melt and quench of 2 cells with the learned potential PET-MAD, 64 runs (168 atoms): 3,576 to 6,918 s each on 4 vCPUs (AMD EPYC, Intel Xeon).", "r²SCAN relaxation, 127 runs (168 atoms): 183 to 1,219 s each on 16 vCPUs (AMD EPYC, Intel Xeon).", "HSE06 single point, 4 runs (168 atoms): 518 to 1,259 s each on 16 vCPUs (AMD EPYC, Intel Xeon)."]}